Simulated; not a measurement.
{"formula": "Ca3SbN", "space_group": "Pm-3m", "property": "electronic permittivity and Born charges", "method": {"name": "HSE06 perturbation theory, with the ions held, on the structure from r²SCAN", "program": "dft", "known_error": "In our tests of HSE06 on 19 crystals without moments, the electronic permittivity was typically 2% from the measured one, and at worst 35% too low."}, "notes": ["The indices and the reflectance, at normal incidence, hold well below the gap and above the vibrations, and the polarisability is by Clausius and Mossotti's relation.", "Tensors have x along a and y in the plane of a and b, and a Born tensor is that of the atom at its site's listed position, with a row for each direction of the field.", "The structure's stability wasn't tested in HSE06.", "The values leave out spin–orbit coupling.", "The remaining notes are on the crystal's structure and ground state.", "With spin–orbit coupling a gap in r²SCAN is usually too narrow, so it needn't be nearer the real one than the gap without."], "caution": "Some of these results are doubtful; see the notes after them.", "values": {"electronic_permittivity": 8.11, "refractive_index": 2.85, "principal_refractive_indices": [2.848, 2.848, 2.848], "birefringence": 0.0, "reflectance_below_the_gap": 0.231, "electronic_polarisability_Å3_per_formula_unit": 19.1, "electronic_permittivity_tensor": [[8.11, 0, 0], [0, 8.11, 0], [0, 0, 8.11]], "born_charges_e": [{"site": "Ca", "mean": 2.37, "tensor": [[2.32, 0, 0], [0, 2.39, 0], [0, 0, 2.39]]}, {"site": "Sb", "mean": -3.06}, {"site": "N", "mean": -4.05}]}, "structure": {"cell": {"a": 4.846}, "sites": [["Ca", "3c", 0, 0.5, 0.5], ["Sb", "1a", 0, 0, 0], ["N", "1b", 0.5, 0.5, 0.5]], "relaxed_in": "r²SCAN", "starting_structure": "a calculated one from the Materials Project"}, "ground_state": {"method": "r²SCAN", "program": "dft", "energy_above_hull_meV_per_atom": 0, "magnetic_order": "none"}, "notes_on_the_results": {"notes": ["Where the gap without exact exchange is narrow or closed, as it is here, HSE06's electronic permittivity can be far off.", "The remaining notes are on the crystal's structure and ground state.", "Learned potentials relaxed some other structures of this formula and put them higher, and DFT didn't calculate them, so one may still be lower.", "Without spin–orbit coupling, a narrow gap in r²SCAN of a compound of Sb, Te, Hg or Tl can be too wide as well as too narrow."]}, "run_times": {"this_property": ["HSE06 single point (5 atoms, 5×5×5 k-mesh): 9 s on 16 vCPUs (AMD EPYC).", "HSE06 DFPT permittivity and Born charges with their ground state (5 atoms, 5×5×5 k-mesh, 12×12×12 k-mesh for the field's response in a reduced basis, 16×16×16 k-mesh for the sum of the electric susceptibility, 3×3×3 k-mesh for the exact exchange in that response): 2.3 min on 16 vCPUs (AMD EPYC).", "Together these used 39 vCPU-minutes."]}}